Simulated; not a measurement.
{"reaction": "SiCl3(NHiPr) → SiCl3 + NHiPr", "what": "Loss of NHiPr from trichloro(isopropylamino)silane as a radical, in the gas", "ligands": {"NHiPr": "isopropylamido"}, "about": "Each species is calculated as one uncharged molecule in vacuum, in its lowest form found, whatever its form in a real solid, liquid or vapour. Molecules are chosen to fill series, and some have never been made.", "series": ["Loss of NHiPr from MCl3(NHiPr) as a radical, in the gas", "Loss of X from SiCl3X as a radical, in the gas", "Loss of NHiPr from Si(NHiPr)Z3 as a radical, in the gas"], "method": {"program": "The DFT code, in Gaussian basis sets, with all electrons and scalar relativity (X2C).", "structures": "Shapes, conformers and spins were searched with the learned potential OrbMol-v2. The lowest few of each spin were then relaxed in PBE0-D3(BJ), which also gave the harmonic vibrations. That used x2c-TZVPPall on C and H, and the energies' basis on other atoms.", "energies": "Single points on those structures, each with a search for lower electronic states, in x2c-TZVPPall (quadruple zeta from K on) with added diffuse functions, and with no counterpoise correction. Open shells are unrestricted, and so is a singlet where that lowers it. Each species has the spin that is lowest in ωB97M-V, which is the main method. ωB97M(2) is a double hybrid.", "CCSD(T)": "On restricted Hartree–Fock orbitals, in x2c-TZVPPall, plus MP2's change on going to x2c-QZVPPall with added diffuse functions. Hf to Hg instead have cc-pwCVTZ-PP and cc-pwCVQZ-PP, with core potentials. The valence is correlated, with any shells just under it, and the rest is frozen. It isn't extrapolated to a complete basis.", "thermal_terms": "An ideal gas at 1 bar, of rigid rotors with PBE0-D3(BJ)'s unscaled harmonic vibrations. The entropy of modes under about 100 cm⁻¹ is damped by Grimme's formula. Only one conformer counts, so entropies and free energies of floppy molecules are rough. All the methods share these terms, and the spin–orbit shift.", "charges_and_bond_orders": "Intrinsic charges and spin populations come from the DFT code's own form of intrinsic atomic orbitals, and bond orders are Wiberg–Mayer indices in similar orbitals.", "spin_orbit_coupling": "Only degenerate radicals' first-order lowering is counted, from their PBE0 orbitals, or for a free atom from the DFT code's built-in PBE atom."}, "check_against_measurements": "This reaction counts as unchecked, as the check had too few cases like it. On 36 measured main-group bond enthalpies (nearly all to H, halogens or alkyls, and none of them to Ga or In), ωB97M-V is off by a mean of 10 kJ/mol (3.1%), and passes the marks that were set beforehand.", "check_of_the_search": "Of 139 random reactions that were searched again, with 2.5 times the effort and other random starts, 0 of 263 species and 2 of 32 saddles came out over 4 kJ/mol lower. The largest fall in a barrier was 41 kJ/mol (13%). The reaction enthalpies moved by a mean of 0.1 kJ/mol (0.04%). That leaves out 1 whose repeat hadn't ended.", "products_less_reactants": {"enthalpy_at_298_K_kJ_per_mol": {"ωB97M-V": 445.4, "PBE0-D3(BJ)": 419.6, "r²SCAN-D4": 405.2, "ωB97M(2)": 448.5, "CCSD(T)": 443.3}, "agreement": "The 5 values agree on its sign. They span 43 kJ/mol, or 10% of ωB97M-V's.", "its_parts_kJ_per_mol": {"ωB97M-V electronic energy": 459.1, "spin–orbit shift": 0.0, "PBE0-D3(BJ) zero-point energy": -14.5, "heating to 298 K": 0.9}, "PBE0-D3(BJ)_entropy_at_298_K_J_per_mol_K": 190, "ωB97M-V_Gibbs_energy_at_1_bar_kJ_per_mol": {"298 K": 389, "500 K": 348, "700 K": 307}, "D3(BJ)_dispersion's_part_of_PBE0's_value_kJ_per_mol": 15.4}, "the_broken_bond_in_PBE0-D3(BJ)": {"ligand": "NHiPr", "distances_Å": {"Si–N": 1.673}, "bond_order": 0.91, "relaxed_force_constant_N_per_m": 516, "ligand's_intrinsic_charge_e": -0.3, "ligand's_Bader_charge_e": -0.73, "electronic_energy_to_part_the_unrelaxed_fragments_kJ_per_mol": 442, "their_relaxation_afterwards_kJ_per_mol": {"the rest": -2, "the ligand": -9}}, "ceilings_on_the_rate": {"method": "A rough ceiling, as no path was searched: the equilibrium constant, times the rate at which the two products would rejoin if every collision of hard spheres 5 Å across did so, and at most kT/h. A barrier to rejoining, a change of spin or the need to line up makes the real rate lower, perhaps by powers of ten. It's the forward rate alone, in the high-pressure limit, so a small molecule at a reactor's pressure can be far slower, and a surface far faster. The rates aren't checked against measurements, and an error of 10 kJ/mol changes one 8-fold at 300 °C. The methods share their entropies, whose error can be tenfold too, and isn't in the spread.", "200 °C": {"log10_of_the_rate_per_s": {"ωB97M-V": -29.2, "PBE0-D3(BJ)": -26.4, "r²SCAN-D4": -24.8, "ωB97M(2)": -29.6, "CCSD(T)": -29.0}, "spread_across_methods_in_powers_of_ten": 4.8, "in_ωB97M-V": {"set_by": "the products' parting", "ΔH_kJ_per_mol": 444, "log10_of_the_prefactor_of_exp(−ΔH/RT)_per_s": 19.8}}, "300 °C": {"log10_of_the_rate_per_s": {"ωB97M-V": -20.6, "PBE0-D3(BJ)": -18.2, "r²SCAN-D4": -16.9, "ωB97M(2)": -20.9, "CCSD(T)": -20.4}, "spread_across_methods_in_powers_of_ten": 3.9, "in_ωB97M-V": {"set_by": "the products' parting", "ΔH_kJ_per_mol": 443, "log10_of_the_prefactor_of_exp(−ΔH/RT)_per_s": 19.8}}, "400 °C": {"log10_of_the_rate_per_s": {"ωB97M-V": -14.5, "PBE0-D3(BJ)": -12.5, "r²SCAN-D4": -11.4, "ωB97M(2)": -14.8, "CCSD(T)": -14.4}, "spread_across_methods_in_powers_of_ten": 3.4, "in_ωB97M-V": {"set_by": "the products' parting", "ΔH_kJ_per_mol": 442, "log10_of_the_prefactor_of_exp(−ΔH/RT)_per_s": 19.7}}}, "species": [{"species": "SiCl3(NHiPr)", "name": "trichloro(isopropylamino)silane", "formula": "C3H8Cl3NSi", "spin": "singlet", "starts_relaxed": {"by the learned potential": 24, "by DFT, until clearly higher": 3}, "in_PBE0-D3(BJ)": {"bonds_to_the_centre": [{"ligand": "Cl", "count": 2, "distances_Å": {"Si–Cl": 2.044}, "bond_order": 0.86, "relaxed_force_constant_N_per_m": 270, "ligand's_intrinsic_charge_e": -0.32}, {"ligand": "Cl", "count": 1, "distances_Å": {"Si–Cl": 2.033}, "bond_order": 0.9, "relaxed_force_constant_N_per_m": 295, "ligand's_intrinsic_charge_e": -0.3}, {"ligand": "NHiPr", "count": 1, "distances_Å": {"Si–N": 1.673}, "bond_order": 0.91, "relaxed_force_constant_N_per_m": 516, "ligand's_intrinsic_charge_e": -0.3}], "angles_degrees": {"Cl–Si–Cl": [105, 109, 110], "Cl–Si–N": [108, 112, 113]}, "centre's_charge_e": {"intrinsic": 1.24, "Bader": 3.02}, "dipole_moment_D": 2.78, "highest_filled_level_eV": -7.57, "orbital_gap_eV": 7.15, "zero_point_energy_kJ_per_mol": 306.3, "entropy_at_298_K_J_per_mol_K": 442, "strongest_harmonic_infrared_bands_[cm⁻¹,km/mol]": [[584, 192], [613, 172], [1156, 89], [1198, 72], [1444, 86]], "atoms_Å": "Si 0.000 0.000 0.000; Cl 1.195 -0.745 -1.481; Cl -1.784 0.566 -0.793; Cl -0.287 -1.557 1.290; C 1.767 1.729 2.913; C 1.952 1.344 1.455; C 2.946 2.250 0.747; N 0.671 1.332 0.758; H 2.719 1.706 3.447; H 1.364 2.743 2.991; H 1.072 1.049 3.407; H 2.337 0.320 1.420; H 2.587 3.283 0.749; H 3.081 1.938 -0.289; H 3.916 2.232 1.247; H 0.195 2.219 0.710"}}, {"species": "SiCl3", "name": "silicon trichloride", "formula": "Cl3Si", "spin": "doublet", "⟨S²⟩_in_ωB97M-V": 0.752, "starts_relaxed": {"by the learned potential": 16, "by DFT, until clearly higher": 3}, "in_PBE0-D3(BJ)": {"bonds_to_the_centre": [{"ligand": "Cl", "count": 3, "distances_Å": {"Si–Cl": 2.043}, "bond_order": 0.97, "relaxed_force_constant_N_per_m": 277, "ligand's_intrinsic_charge_e": -0.28}], "angles_degrees": {"Cl–Si–Cl": [109]}, "centre's_charge_e": {"intrinsic": 0.83, "Bader": 2.2}, "centre's_intrinsic_spin_population": 0.73, "dipole_moment_D": 0.56, "highest_filled_level_eV": -7.11, "orbital_gap_eV": 3.62, "zero_point_energy_kJ_per_mol": 13.2, "entropy_at_298_K_J_per_mol_K": 320, "strongest_harmonic_infrared_bands_[cm⁻¹,km/mol]": [[162, 2], [237, 5], [470, 19], [586, 336]], "atoms_Å": "Si 0.000 0.000 0.000; Cl 1.492 -1.090 -0.872; Cl 0.584 1.951 0.158; Cl -0.384 -0.747 1.862"}}, {"species": "NHiPr", "name": "isopropylaminyl radical", "formula": "C3H8N", "smiles": "CC(C)[NH]", "spin": "doublet", "⟨S²⟩_in_ωB97M-V": 0.754}], "run_times": ["search over shapes, conformers and spins, with the learned potential OrbMol-v2, 3 runs (4 to 16 atoms): 11 to 97 s each on 4 vCPUs (AMD EPYC).", "PBE0-D3(BJ) relaxations and vibrations, in the DFT code (16 atoms): 195 s on 8 vCPUs (AMD EPYC).", "single points in four functionals, with PBE0's charges and bond orders, in the DFT code (16 atoms): 97 s on 8 vCPUs (AMD EPYC).", "PBE0-D3(BJ) relaxations and vibrations, in the DFT code, 2 runs (4 to 12 atoms): 43 to 69 s each on 4 vCPUs (AMD EPYC).", "single points in four functionals, with PBE0's charges and bond orders, in the DFT code, 2 runs (4 to 12 atoms): 15 to 61 s each on 4 vCPUs (AMD EPYC).", "CCSD(T) in a triple-zeta basis, and MP2 in a quadruple-zeta one, in the DFT code (16 atoms): 276 s on 16 vCPUs (AMD EPYC).", "CCSD(T) in a triple-zeta basis, and MP2 in a quadruple-zeta one, in the DFT code, 2 runs (4 to 12 atoms): 19 to 126 s each on 8 vCPUs (AMD EPYC).", "PBE0-D3(BJ) single points of the two unrelaxed fragments, in the DFT code (4 atoms): 6 s on 4 vCPUs (AMD EPYC)."]}